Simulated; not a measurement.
{"material": "an amorphous solid of 80.0% TeO₂, 15.0% Li₂O, 5.0% Nb₂O₅ by moles", "nominal_atomic_percent": {"Li": 9.38, "Nb": 3.12, "O": 62.5, "Te": 25.0}, "how_its_cells_were_made": "The learned potential PET-MAD-S 1.6 cooled 6 melts of about 97 atoms (starting temperature 3300 to 3600 K) at 90 to 98 K/ps, with its pressure corrected to DFT's, to 45% of their starting temperature, and then to 300 K in a few ps. VASP, in r²SCAN+rVV10 without spin, then relaxed each glass's atoms and volume at 0 K. Springs kept the hot anions from pairing. So fast a quench leaves more disorder than a real glass has, and the composition may really crystallise or unmix.", "cell": "Number 2 of 6. One cell's values scatter about the glass's.", "atoms_in_the_cell": {"Li": 9, "Nb": 3, "O": 62, "Te": 25}, "structure": {"method": "A learned potential's quench, last relaxed in r²SCAN+rVV10 by our DFT code.", "cubic_cell_side_angstrom": 11.456, "positions_angstrom": {"Li": [[8.26, 4.34, 9.15], [3.61, 8.32, 2.01], [6.69, 8.04, 1.54], [10.39, 2.46, 8.61], [0.39, 9.45, 7.43], [1.3, 11.45, 6.27], [9.72, 10.58, 6.46], [11.38, 1.93, 3.51], [9.26, 2.29, 11.35]], "Nb": [[7.81, 1.98, 6.83], [2.68, 5.31, 0.51], [1.9, 3.04, 7.16]], "O": [[3.13, 0.53, 9.97], [9.43, 9.74, 10.88], [8.07, 3.16, 1.28], [3.88, 9.99, 3.11], [4.87, 7.38, 8.4], [6.84, 0.67, 5.59], [3.1, 6.96, 4.5], [0.67, 1.69, 1.81], [0.54, 8.93, 10.65], [6.84, 4.09, 10.43], [3.61, 2.98, 7.92], [4.42, 0.57, 7.54], [2.68, 6.58, 1.7], [8.75, 6.43, 2.01], [7.41, 8.65, 8.98], [11.3, 3.34, 7.04], [10.3, 9.91, 8.5], [7.13, 11.44, 2.31], [10.54, 6.2, 0.08], [0.68, 6.27, 5.59], [7.25, 5.9, 8.49], [1.55, 11.29, 3.9], [8.98, 0.7, 7.42], [3.19, 8.99, 0.28], [1.05, 2.12, 8.83], [5.76, 0.05, 9.9], [8.81, 10.87, 4.28], [5.91, 6.94, 10.72], [6.47, 2.07, 8.12], [10.91, 9.72, 2.92], [7.66, 6.99, 4.61], [5.26, 7.4, 2.61], [8.81, 3.5, 7.47], [5.54, 9.72, 6.52], [11.24, 6.07, 2.92], [10.03, 1.02, 9.99], [2.26, 6.57, 10.43], [0.88, 7.74, 8.03], [1.49, 10.88, 8.11], [9.59, 1.45, 2.66], [6.87, 3.42, 5.57], [9.1, 4.26, 3.44], [3.44, 1.42, 2.68], [1.04, 4.32, 11.2], [0.14, 3.76, 4.43], [5.57, 2.14, 0.62], [9.37, 7.32, 7.55], [1.96, 1.69, 6.01], [9.29, 2.39, 5.19], [11.44, 10.05, 5.71], [2.43, 3.85, 1.91], [9.96, 3.81, 10.11], [1.62, 5.02, 8.08], [6.59, 9.46, 0.14], [5.12, 5.02, 4.13], [5.13, 5.26, 6.86], [8.13, 9.53, 6.34], [4.31, 4.6, 11.43], [2.9, 10.27, 5.89], [7.89, 0.52, 11.36], [8.14, 8.9, 2.6], [2.5, 4.36, 5.69]], "Te": [[3.51, 0.02, 4.08], [2.34, 2.07, 1.25], [8.19, 2.61, 3.21], [7.61, 7.62, 7.26], [10.31, 8.48, 9.72], [5.75, 8.68, 10.0], [1.5, 5.15, 4.18], [9.01, 10.84, 2.37], [1.97, 6.54, 7.08], [8.74, 11.2, 9.66], [6.21, 3.93, 0.7], [6.1, 0.05, 0.51], [1.27, 0.44, 9.65], [10.05, 4.05, 5.85], [7.0, 10.34, 5.05], [9.08, 7.56, 3.59], [5.44, 5.65, 8.99], [5.04, 3.83, 5.65], [10.14, 5.08, 1.78], [0.81, 9.5, 4.14], [11.23, 5.15, 10.07], [2.37, 8.45, 10.2], [3.97, 10.18, 7.42], [4.78, 1.62, 9.16], [4.97, 6.99, 4.37]]}}, "density": {"method": "The volume that VASP's r²SCAN+rVV10 gave after the learned potential's quench.", "known_error": "It was 4% from the measured density (root mean square) in 45 oxide glasses and dense films.", "g_per_cm3": 5.0}, "thermal_conductivity": {"method": "Calculated by the harmonic theory of Allen and Feldman, in r²SCAN+rVV10 without spin, by our plane-wave PAW DFT code. That relaxed the cell's atoms again at its volume, to 0.003 eV/Å, and found its force constants by perturbation theory, at 500 eV and Γ. They were interpolated to 4×4×4 wavevectors, with the long-ranged forces of the Born charges. A mode's diffusivity sums its couplings to the others by the heat flux, and we gave that sum's delta function a Gaussian's standard deviation of 0.96 meV, which is four spacings of the lower half of the modes. The modes have Bose–Einstein statistics, and the structure is frozen at every temperature. Anharmonicity, the long free paths of sound waves, any electrons' heat and a film's interfaces are left out.", "known_error": "It usually reads low, and it failed its check on films. For about 55 bulk oxide glasses at room temperature, it gave a median 0.8 of the measured value, and 0.65 to 1.1 for eight in ten. About a quarter of those were measured as diffusivities, which we multiplied by our own heat capacities. For 19 oxide and nitride films the median was 0.8 too, but that range was 0.5 to 1.6, and it predicted the changes between one laboratory's films no better than assuming none. In–Zn and In–Ga–Zn oxides read 0.45 to 0.75, and no oxide of Hf or Zr could be checked. Other temperatures are nearly unchecked, and the cold values can be much lower still, as Si₃N₄'s was at 100 K.", "at_300_k_w_per_m_k": 0.547, "along_x_y_and_z_at_300_k_w_per_m_k": [0.58, 0.536, 0.525], "by_temperature_w_per_m_k": {"100 K": 0.314, "150 K": 0.405, "200 K": 0.469, "250 K": 0.514, "300 K": 0.547, "400 K": 0.588, "500 K": 0.611, "600 K": 0.625}}, "dielectric_response": {"method": "Perturbation theory in r²SCAN+rVV10 by our DFT code, on a shifted 2×2×2 mesh, with the ions' part from the harmonic modes at Γ. One soft mode can dominate that part in a cell.", "known_error": "These weren't themselves checked against measurements. In 356 oxide cells both constants were a median 2% above those of a method in VASP, whose static constant erred by about 25% against measured oxides. That one was 1.6 to 1.8 times too high for five of nine films with much La or Zr, and only 0.4 to 0.6 of the four highest measured constants, those of Nb₂O₅, SrTa₂O₆, LaLuO₃ and a bismuth borate.", "electronic_dielectric_constant": 4.18, "static_dielectric_constant": 22.5, "mean_born_charges_e": {"Li": 1.2, "Nb": 5.56, "O": -2.09, "Te": 4.09}}, "run_times": ["r²SCAN+rVV10 relaxation, perturbation theory with a field and Allen–Feldman sums in our DFT code (99 atoms): 695 s on 16 vCPUs (AMD EPYC)."]}